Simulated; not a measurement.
{"formula": "AgSbF6", "space_group": "Ia-3", "property": "point defect", "of": {"defect": "Eu on Ag's site"}, "method": {"name": "r²SCAN supercell at one k-point, searched from several starting structures in PBEsol, corrected for its size, and set against HSE06's band edges", "program": "VASP 6.6.1, with our DFT code for the band edges and the permittivity, and pydefect 0.10.1 for the correction", "known_error": "Levels of a 4f shell weren't checked against measurement, but in r²SCAN Eu's lay 1.1 and 2.9 eV nearer the valence band, in two crystals, than an empirical model of spectra puts them; formation energies were 0.5 eV off for Schottky and Frenkel pairs, nearly all in halides, and a like calculation of neutral oxygen vacancies was 0.8 eV off."}, "notes": ["The band edges are HSE06's, by our DFT code, 3.7 eV apart. Aligned by the mean electrostatic potential, HSE06's valence-band top lies 1.08 eV below r²SCAN's, and its conduction-band bottom 0.55 eV above r²SCAN's, whose gap is 2.10 eV with the supercell's settings. These values leave out spin–orbit coupling, which narrows the ground state's gap by 0.15 eV. Unless it is said below, a deep level stays put while those edges move, so its depth changes by that edge's shift.", "Each charge's spin was set by Hund's rule. Only the nearest neighbours are listed, so longer bonds may be left out.", "The remaining notes are on the crystal's structure and ground state.", "r²SCAN puts Cu's and Ag's filled d levels too high, so such a compound's gap is typically 1 to 2 eV too narrow, and can close.", "With spin–orbit coupling a gap in r²SCAN is usually too narrow, so it needn't be nearer the real one than the gap without."], "caution": "Some of these results are doubtful; see the notes after them.", "values": {"stable_charges": null, "transition_levels": null, "formation_energy_with_fermi_level_at_valence_band_top_eV": null, "formation_energy_with_fermi_level_in_mid_gap_eV": null}, "structure": {"cell": {"a": 9.72}, "sites": [["Ag", "8a", 0, 0, 0], ["Sb", "8b", 0.25, 0.25, 0.25], ["F", "48e", 0.1039, 0.1361, 0.3118]], "relaxed_in": "r²SCAN", "starting_structure": "a measured one from the Crystallography Open Database"}, "ground_state": {"method": "r²SCAN", "program": "our DFT code", "energy_above_hull_meV_per_atom": 0, "magnetic_order": "none"}, "notes_on_the_results": {"notes": ["Charges from +2 to 0 were calculated, in a supercell of 64 atoms whose images lie 9.7 Å apart. There, at one mean-value k-point, away from Γ, VASP relaxed eleven defect structures with PBEsol, and then, with r²SCAN, the best at each charge that the defect held. A relaxation stops, often at its first step in the second functional, once it is predicted to gain under 4 meV more in the first or 8 meV in the second, and that gain is counted. One that runs out of steps may have up to 50 meV left. The size correction (after Kumagai and Oba) uses a static permittivity taken as 10.2. In our DFT code's perturbation theory with r²SCAN a polar vibration is too near zero in frequency to fix the permittivity, and that vibration is taken as real and very soft.", "The defect's levels aren't settled, since at a charge of +2 a run didn't finish or didn't settle.", "The study goes on without counting those runs of the defect, so none of the numbers below is settled. That leaves no calculated state at a charge of +2, though one there may be stable. It may lie far lower, so any formation energy below may be far too high, and any charge beyond those that were calculated is a guess. As the Fermi level rises through the gap, the defect's charge goes from +1 to 0. (+1/0) lies 3.38 eV above the valence-band top and 0.35 eV below the conduction-band bottom.", "At a charge of +1, with seven unpaired electrons and 97% of the atoms' spin on one Eu, it has 9 F at 2.46 to 2.69 Å, where Ag had 6 F at 2.47 Å, and lies 0.5 Å off the site. At a charge of 0, with eight unpaired electrons and 86% of the atoms' spin on one Eu, it has 9 F at 2.47 to 2.54 Å, where Ag had 6 F at 2.47 Å, and lies 0.7 Å off the site.", "Formation energy, not settled: 0.22 eV with the Fermi level in mid-gap (−1.65 eV at the valence-band top and 1.74 eV at the conduction-band bottom), under the conditions of growth that favour the defect most, with chemical potentials, counted from the elements at 0 K, of −8.15 eV for Eu and 0.00 eV for Ag, in equilibrium with solid Sb₂F₇ from the Materials Project and solid Eu₂F₅ from our own calculations. Where the energy is below zero, the defect would form until it had moved the Fermi level.", "At a charge of 0 the defect can capture a hole from the valence-band top, which frees 3.38 eV. Its luminescence isn't settled, since its levels aren't, so these numbers are only for information. The atoms then move, by 25.5 amu^½ Å in mass-weighted distance, and give 0.87 eV to phonons, so the emission peaks at 2.51 eV. Of that relaxation, 0.43 eV is the correction for the cell's size, mostly for the ions' polarisation beyond it. The motion and its forces are only those within the cell. By the forces that set off that motion, the phonons' mean energy is 58 meV, and so the Huang–Rhys factor is 15. That makes the band 0.53 eV wide at half its height in the cold, and 0.59 eV at 300 K. The two states' parabolas cross 1.8 eV up, which is the classical barrier to capture without light. Any error in HSE06's gap passes into these energies.", "Where Eu has a partly filled d or f shell, its levels are less sure, since r²SCAN misplaces such a shell. Spin–orbit coupling is left out, though it is strong in the f shell of Eu. No run was made at a negative charge, since the search stops where PBEsol shows no level of the defect's own for more electrons, so such a state isn't ruled out. (+1/0) lies inside r²SCAN's own conduction band, and is in the gap only if it really stays put while that edge moves to HSE06's.", "The remaining notes are on the crystal's structure and ground state.", "Learned potentials relaxed some other structures of this formula and put them higher, and DFT didn't calculate them, so one may still be lower.", "The ground state's band edges weren't searched for again with spin–orbit coupling, so its gap with that may be too wide."]}, "run_times": {"this_property": ["Our DFT code, r²SCAN single point (32 atoms, 5×5×5 k-mesh): 13 s on 16 vCPUs (Intel Xeon).", "Our DFT code, HSE06 single point (32 atoms, 3×3×3 k-mesh): 46 s on 16 vCPUs (Intel Xeon).", "Our DFT code, r²SCAN single point with band energies (32 atoms, 4×4×4 k-mesh, bands at 4 k-points): 21 s on 4 vCPUs (Intel Xeon).", "Our DFT code, r²SCAN DFPT Γ-point phonons, permittivity and Born charges with their ground state (32 atoms, 32 k-points, further k-points of its own for the field's response): 2.2 min on 16 vCPUs (AMD EPYC).", "pydefect, finite-size charge corrections, 10 runs: 1 to 3 s each on 4 vCPUs (AMD EPYC), summing to 19 s.", "Its runs, timed or not, include those on the perfect crystal, and any on an element, but not those behind its hull of competing phases."]}}